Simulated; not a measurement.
{"formula": "SmBi2O4Br", "space_group": "P4/mmm", "property": "large polarons", "method": {"name": "r²SCAN, by Fröhlich's model and Feynman's solution of it, from the band masses, the Born charges and the vibrations at Γ", "program": "our DFT code", "known_error": "In our tests on six simple semiconductors and halides, the electrons' coupling lay within 20% of the value that follows from measurements in five (listed by Devreese, arXiv:cond-mat/0004497) and was half of it in CuCl (whose measured phonon we took from memory), and holes, edges of d or f bands and compounds of Pb, Bi or Po weren't tested; none of those tests used our PAW files with 4f in the core."}, "notes": ["Spin–orbit coupling is left out. Where an edge is made of the levels of Bi or Br, other than s levels, it can change that carrier's mass severalfold, and the other values change with the mass.", "With 4f held in the core, the band edges are those of the other electrons, and the real crystal may have a 4f level between them.", "Masses are in electron masses, at the polar phonons' energy from each band edge, and α is the Fröhlich coupling. The model leaves out short-range forces, which can trap a carrier whatever its α.", "The remaining notes are on the crystal's structure and ground state.", "Sm is calculated as trivalent, with its 4f electrons held in the core, so their moment and levels are left out. Its PAW file is pslibrary's, regenerated with an added f projector that was set by agreement with VASP.", "Sm's empty 4f level may really lie below the conduction band, and narrow the gap.", "The gap in r²SCAN is typically 20 to 30% too narrow, by our tests.", "With spin–orbit coupling a gap in r²SCAN is usually too narrow, so it needn't be nearer the real one than the gap without.", "The ground state's values with spin–orbit coupling are our DFT code's without it, plus the changes that VASP finds in r²SCAN, since our DFT code can't add it with our PAW files that hold 4f electrons in the core."], "caution": "The crystal's structure or ground state is in some doubt; see the notes after the results.", "values": {"electron_frohlich_coupling": 1.46, "electron_polaron_binding_meV": 63, "electron_polaron_mass_m_e": 0.36, "hole_frohlich_coupling": 2.88, "hole_polaron_binding_meV": 129, "hole_polaron_mass_m_e": 2.0, "mean_longitudinal_polar_phonon_meV": 43}, "structure": {"cell": {"a": 3.919, "c": 9.304}, "sites": [["Sm", "1a", 0, 0, 0], ["Bi", "2h", 0.5, 0.5, 0.2703], ["O", "4i", 0, 0.5, 0.1538], ["Br", "1b", 0, 0, 0.5]], "relaxed_in": "r²SCAN", "starting_structure": "a measured one from the Crystallography Open Database"}, "ground_state": {"method": "r²SCAN", "program": "our DFT code", "energy_above_hull_meV_per_atom": 0, "magnetic_order_without_4f_moments": "none"}, "notes_on_the_results": {"notes": ["ε∞ is 5.42 and ε₀ is 26.4, and 1/ε∞ − 1/ε₀, as a mean over directions, is 0.145. The longitudinal polar modes that screen most lie between 12 and 65 meV. One mean stands for them only roughly.", "Electrons, at Γ: the conductivity mass is 0.27, and α uses ⟨√m⟩² = 0.28. Summed over the polar modes, α is 1.46, and with a mean phonon of 42 meV the length √(ħ/2mω) is 17.9 Å. The polaron is bound by 62.9 meV, and its mass is 0.36.", "Holes, at R: the conductivity mass is 1.0, and α uses ⟨√m⟩² = 1.1. Summed over the polar modes, α is 2.88, and with a mean phonon of 43 meV the length √(ħ/2mω) is 8.9 Å. The polaron is bound by 129 meV, and its mass is 2.0. With the band's anisotropy, the coupling adds to the polaron's mass, to first order, as α = 3.32 would in a round band. By direction and band, the masses run from about 0.54 to 2.9 or more, so one mass stands for them only roughly.", "Each band within 0.12 eV of an edge is calculated out to 0.4 Å⁻¹ from it, and interpolated smoothly between the calculated directions. The conductivity mass is from the carriers' mean squared speed in those bands, by Boltzmann's weights. Their kT is set to two fifths of the phonons' energy, so that a parabolic band's current would be carried at that energy.", "For the coupling and the range of masses, a band is taken as a parabola in each direction, which understates α and the polaron's mass where it flattens further out. Where it doesn't reach the phonons' energy, the parabola is fitted where it comes nearest to that, and is rough. In the coupling, a split-off band counts by its Boltzmann factor at 300 K, or is left out if it's over 0.04 eV away and flat in some direction. A polaron's mass is the conductivity mass times the factor that Feynman's whole solution gives for the ellipsoid that best fits its band.", "The remaining notes are on the crystal's structure and ground state.", "The ground state's band edges weren't searched for again with spin–orbit coupling, so its gap with that may be too wide."]}, "run_times": {"this_property": ["Our DFT code, r²SCAN DFPT Γ-point phonons, permittivity and Born charges with their ground state (8 atoms, 100 k-points, 400-point k-mesh for the field's response in a reduced basis, 1,176-point k-mesh for the sum of the electric susceptibility): 2.4 min on 4 vCPUs (AMD EPYC 9R45).", "Our DFT code, r²SCAN single point with band energies, 3 runs (8 atoms, 64 k-points): from 7 s (bands at 7 k-points) to 13 s (bands at 56 k-points) on 4 vCPUs (AMD EPYC), summing to 31 s.", "Our DFT code, r²SCAN single point with band energies (8 atoms, 64 k-points, bands at 169 k-points): 16 s on 16 vCPUs (Intel Xeon).", "Together these used 16 vCPU-minutes."]}}